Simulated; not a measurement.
{"formula": "MgHgSn2P4", "space_group": "I-4", "property": "point defect", "of": {"defect": "Sn vacancy", "site": ["Sn", "2d", 0, 0.5, 0.75]}, "method": {"name": "HSE06 supercell at one k-point, with the atoms held where r²SCAN+rVV10 left them after a search in PBEsol, and corrected for its size", "program": "VASP 6.6.1, with our DFT code for the band gap and the permittivities, and pydefect 0.10.1 for the correction"}, "notes": ["Charges from +2 to −4 were calculated, in a supercell of 48 atoms whose images lie 10.9 Å apart. There, at one mean-value k-point, away from Γ, VASP relaxed 44 defect structures with PBEsol, and then, with r²SCAN+rVV10, the best at each charge that the defect held. A relaxation stops, often at its first step in the second functional, once it is predicted to gain under 4 meV more in the first or 8 meV in the second, and that gain is counted. One that runs out of steps may have up to 50 meV left. The size correction (after Kumagai and Oba) uses a static permittivity of 13.6 to 13.9 by axis. Of two sites it is on the one that is lowest at a charge of −4, by 0.22 eV in PBEsol. Its other charges were started only there, and on another site its levels may differ.", "At a charge of −2 or above, the vacancy's holes can bond the anions around it in many ways. So further starting structures brought those anions together, or moved one towards the empty site. The most promising new structures, if any, were also relaxed in r²SCAN+rVV10, and count where it finds them clearly lower. A still lower one isn't ruled out.", "The remaining notes are on the crystal's structure and ground state.", "Without spin–orbit coupling, a narrow gap in r²SCAN+rVV10 of a compound of Sb, Te, Hg or Tl can be too wide as well as too narrow."], "caution": "Some of these results are doubtful; see the notes after them.", "values": {"host_band_gap_eV": 1.35, "stable_charges": [2, 0], "transition_levels": [{"charges": "+2/0", "above_valence_band_eV": 0.38, "below_conduction_band_eV": 0.96}]}, "structure": {"cell": {"a": 5.889, "c": 11.505}, "sites": [["Mg", "2a", 0, 0, 0], ["Hg", "2c", 0, 0.5, 0.25], ["Sn", "2b", 0, 0, 0.5], ["Sn", "2d", 0, 0.5, 0.75], ["P", "8g", 0.2457, 0.2527, 0.6237]], "relaxed_in": "r²SCAN+rVV10", "starting_structure": "a calculated one from the Open Quantum Materials Database"}, "ground_state": {"method": "r²SCAN+rVV10", "program": "our DFT code", "energy_above_hull_meV_per_atom": 43, "magnetic_order": "none"}, "notes_on_the_results": {"notes": ["VASP then ran HSE06 on five of the defect's structures and on the perfect cell, with the atoms held. Those are the states that were stable in r²SCAN or might become so, and the hybrid hasn't tested any other charge. The valence-band top is the perfect cell's highest level, moved by r²SCAN's step from its k-point to the true top, and the gap of 1.3 eV is HSE06's by our DFT code. These values leave out spin–orbit coupling, which narrows the ground state's gap by 0.02 eV.", "As the Fermi level rises through the gap, the defect's charge goes from +2 to 0. (+2/0) lies 0.38 eV above the valence-band top and 0.96 eV below the conduction-band bottom. It takes more than one electron at once (negative U), and there the charge +1 lies 0.11 eV higher. No negative state was found to be stable in the gap (though the crossing (0/−1) lies only 0.41 eV inside the conduction band).", "Counting from the valence-band top, the study from r²SCAN+rVV10's energies, in the same gap, has (+2/+1) at 0.26 eV; (+1/0) at 0.31 eV.", "At a charge of 0, one P atom nearby moves 2.5 Å, into the empty site, and then has 3 P at 2.23 to 2.26 Å. At a charge of +2, one P atom nearby moves 2.5 Å, into the empty site, and then has 3 P at 2.23 to 2.25 Å.", "At a charge of 0 and +2 it has in effect become P on Sn's site beside a vacancy of P. No barrier to that change was calculated, so a plain vacancy may persist, with other levels. Only the nearest neighbours are listed, so longer bonds may be left out."], "on_the_method": {"known_error": "This sort of defect wasn't checked systematically, but donors' levels deeper than 0.1 eV were 0.3 eV from measured ones on average, and anion vacancies' 0.5 eV."}}, "run_times": {"this_property": ["Our DFT code, r²SCAN single point, 2 runs (8 atoms): 6 s (4×4×4 k-mesh) and 10 s (200 k-points) on 4 vCPUs (AMD EPYC).", "Our DFT code, r²SCAN single point with band energies, 2 runs (8 atoms, 4×4×4 k-mesh): 6 s (bands at 18 k-points) and 11 s (bands at 62 k-points) on 4 vCPUs (AMD EPYC).", "Our DFT code, HSE06 single point with band energies (8 atoms, 75 k-points, bands at 2 k-points): 27 s on 16 vCPUs (AMD EPYC 9R45).", "Our DFT code, r²SCAN single point with band energies (8 atoms, 5×5×5 k-mesh, bands at 4 k-points): 28 s on 4 vCPUs (AMD EPYC 7R43).", "Our DFT code, r²SCAN DFPT Γ-point phonons, permittivity and Born charges with their ground state (8 atoms, 128 k-points, 9×9×9 k-mesh for the density and further k-points of its own for the field's response): 85 s on 16 vCPUs (Intel Xeon).", "pydefect, finite-size charge corrections, 45 runs: 2 to 3 s each on 4 vCPUs (AMD EPYC), summing to 1.9 min.", "Its runs, timed or not, include those on the perfect crystal, and the semilocal search for the defect's structures."]}}